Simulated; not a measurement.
{"formula": "CrU2N3", "space_group": "Immm", "property": "electric field gradients and quadrupole couplings", "method": {"name": "r²SCAN", "program": "dft", "known_error": "In our tests on 74 crystals, none a known magnet or with a U, 83 quadrupole couplings lay typically 10% from the measured ones, but small ones can be far off, and in four salts with nearly degenerate d orbitals Fe's Mössbauer splittings were mostly 1.6 to 3 times too large."}, "notes": ["The gradients are for atoms at rest. Vzz is the tensor's principal value of largest size. A coupling is the size of eQVzz/h, for the isotope's tabulated quadrupole moment Q (Stone, IAEA, INDC(NDS)-0833, 2021). A site's number counts its element's sites in the structure's order.", "Spin–orbit coupling is left out, which can move the gradients at and beside U. In our tests it moved some heavy elements' by next to nothing, and Bi's in Bi₂Se₃ by over half.", "The gradients are those of the magnetic state, whose order, uneven filling of the orbitals or slight distortion can give a site a gradient or an asymmetry that the structure's symmetry forbids. Where it makes a site's atoms differ, the largest is given. An NQR line leaves out the hyperfine field of that order, which would split it.", "The remaining notes are on the crystal's structure and ground state.", "A partly filled 5f shell has several states in r²SCAN, and a calculation can end in one that is up to 0.1 eV per atom above the lowest, with another gap and another ranking of the magnetic orders. In our tests, r²SCAN's volumes for metals with moments on uranium ran from 4% too small to 7% too large. In our tests against measurement, r²SCAN bound U₂N₃ too strongly, by 0.12 to 0.15 eV per atom, though it had UN's formation energy right.", "DFT can miss strong correlation in the 5f bands of uranium, so the real states at the Fermi level may be quite different.", "r²SCAN can give a metal moments that are too large, or that the real one lacks, and can choose the wrong order.", "r²SCAN puts the magnetic metals Cr, Fe and Co too low in energy beside many of their compounds, so this crystal's energy above the hull may be too high."], "caution": "Some of these results are doubtful; see the notes after them.", "structure": {"cell": {"a": 3.329, "b": 3.798, "c": 12.313}, "sites": [["Cr", "2a", 0, 0, 0], ["U", "4i", 0, 0, 0.3536], ["N", "2d", 0.5, 0, 0.5], ["N", "4i", 0, 0, 0.168]], "relaxed_in": "r²SCAN", "starting_structure": "a calculated one from the Materials Project"}, "values": {"sites": {"Cr": {"Vzz_1e21_V_per_m2": -7.87, "asymmetry": 0.28, "isotope": "53Cr", "quadrupole_coupling_size_MHz": 28.5, "highest_NQR_line_MHz": 14.4}, "U": {"Vzz_1e21_V_per_m2": null}, "N1": {"Vzz_1e21_V_per_m2": 1.05, "asymmetry": 0.65, "Vzz_axis": "along a", "isotope": "14N", "quadrupole_coupling_size_MHz": 0.519, "highest_NQR_line_MHz": 0.473}, "N2": {"Vzz_1e21_V_per_m2": -0.71, "asymmetry": 0.22, "Vzz_axis": "at 19° to its shortest bond (to Cr)", "isotope": "14N", "quadrupole_coupling_size_MHz": 0.35, "highest_NQR_line_MHz": 0.282}}}, "ground_state": {"method": "r²SCAN", "program": "dft", "energy_above_hull_meV_per_atom": 27, "magnetic_order": "antiferromagnetic", "kind_of_order_is_decided_in_this_method": false}, "notes_on_the_results": {"notes": ["In 10²¹ V/m², Vzz comes out as −23.3 (asymmetry 0.29) at U. That isn't given as a value, since the f shell may be partly filled, and this calculation can't be relied on for which of its orbitals are filled.", "By Löwdin's projections, N1's p orbital along the axis of Vzz holds 1.34 electrons, and the two across it 1.36 each on average; N2's p orbital along the axis of Vzz holds 1.35 electrons, and the two across it 1.33 each on average. These counts move charge from anions to cations, so they compare only between sites with like neighbours, and to about 0.03 electron. In our tests an imbalance of under 0.2 electron followed the gradient poorly.", "At Cr, a coarser mesh of k-points may change the gradient by up to a quarter, or by 0.04 × 10²¹ V/m² where it is small.", "The remaining notes are on the crystal's structure and ground state.", "The ground state's moments on uranium are the spins alone, without the orbital moments that spin–orbit coupling brings. The real moments on uranium, and their order, may be quite different, and in many such metals they vanish.", "The magnetic order is undecided, since the lowest states are too close to rank with confidence.", "In its magnetic order, a distortion strains the crystal by up to 0.6% and shifts atoms by up to 0.05 Å, which is averaged out in the structure that is given."]}, "run_times": {"this_property": ["r²SCAN single point with electric field gradients, 2 runs (12 atoms, spin-polarised): 48 s (600 k-points) and 1.8 min (1,323 k-points) on 16 vCPUs (AMD EPYC).", "r²SCAN single point (12 atoms, 800 k-points, spin-polarised): 67 s on 16 vCPUs (AMD EPYC).", "Together these used 60 vCPU-minutes."]}}